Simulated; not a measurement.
{"formula": "YMgPt2Al2", "space_group": "P-3m1", "property": "electric field gradients and quadrupole couplings", "method": {"name": "r²SCAN", "program": "dft", "known_error": "These runs use's own PAW data, which differ from the ground state's."}, "notes": ["The gradients are for atoms at rest. Vzz is the tensor's principal value of largest size. A coupling is the size of eQVzz/h, for the isotope's tabulated quadrupole moment Q (Stone, IAEA, INDC(NDS)-0833, 2021).", "Spin–orbit coupling is left out, which can move the gradients at and beside Pt. In our tests it moved some heavy elements' by next to nothing, and Bi's in Bi₂Se₃ by over half.", "We haven't compared a gradient at Pt with measurement, so the known error doesn't cover it."], "caution": "Some of these results are doubtful; see the notes after them.", "structure": {"cell": {"a": 4.378, "c": 6.598}, "sites": [["Y", "1a", 0, 0, 0], ["Mg", "1b", 0, 0, 0.5], ["Pt", "2d", "1/3", "2/3", 0.2828], ["Al", "2d", "1/3", "2/3", 0.6913]], "relaxed_in": "r²SCAN", "starting_structure": "a calculated one from the Alexandria database"}, "values": {"sites": {"Y": {"Vzz_1e21_V_per_m2": -3.59, "asymmetry": 0.0}, "Mg": {"Vzz_1e21_V_per_m2": 0.0}, "Pt": {"Vzz_1e21_V_per_m2": 22.5, "asymmetry": 0.0, "Vzz_axis": "along c (towards a neighbouring Al)"}, "Al": {"Vzz_1e21_V_per_m2": 3.23, "asymmetry": 0.0, "isotope": "27Al", "quadrupole_coupling_size_MHz": 11.4, "highest_NQR_line_MHz": 3.43}}}, "ground_state": {"method": "r²SCAN", "program": "dft", "energy_above_hull_meV_per_atom": 32, "magnetic_order": "none"}, "notes_on_the_results": {"notes": ["By Löwdin's projections in the DFT code, Pt's d orbitals hold 9.12 electrons, and dxy + dx²−y² − (dxz + dyz)/2 − dz² is −0.04, with z along the axis of Vzz. These counts move charge from anions to cations, so they compare only between sites with like neighbours, and to about 0.03 electron. A positive imbalance makes Vzz more positive, but uneven p orbitals, which aren't counted, often outweigh it.", "At Mg, Vzz is under 0.005 in size, and is counted as zero.", "The gradient at Pt is what is left of large parts that cancel.", "At Y and Al, a coarser mesh of k-points may change the gradient by up to a quarter, or by 0.04 × 10²¹ V/m² where it is small."]}, "run_times": {"this_property": ["r²SCAN single point with electric field gradients (6 atoms, 4,500 k-points): 1.9 min on 4 vCPUs (Intel Xeon).", "r²SCAN single point with electric field gradients on a coarser k-mesh as a check (6 atoms, 2,250 k-points): 39 s on 4 vCPUs (Intel Xeon).", "r²SCAN single point (6 atoms, 972 k-points): 14 s on 4 vCPUs (AMD EPYC).", "Together these used 11 vCPU-minutes."]}}